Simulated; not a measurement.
{"property": "migration barrier, by several methods", "host": "BAs", "host_structure": "zinc-blende", "defect": "interstitial H", "charge": 1, "unpaired_electrons": 0, "definition": "The highest point of the lowest path that was found on which the guest can travel without end in at least one direction, counted from the defect's lowest form (a form is a relaxed local minimum), at a fixed charge and spin. As for diffusion in equilibrium, the path needn't pass through that form, though a guest that starts there has to get out of it first. The guest may take a host atom's site while that atom stays beside it (within 3.3 Å for the lowest form, unless the path has a lower one, and about 4.7 Å on the way, or 0.3 Å more in the larger cell). It leaves out the energy to form the defect, and any trapping at others. That path is r²SCAN's, for travel in all three dimensions. A rough first look in r²SCAN tried the charges +1 and −1. This one was taken as the lowest of those over part of the gap. It needn't be the stable one at a given Fermi level.", "in_every_method": "The structures are r²SCAN's, in fixed supercells on the host's r²SCAN lattice, and the other methods' values are at those. A method shares the doubts of those that it builds on. There is no zero-point, thermal or spin–orbit term, and the two functionals have no added dispersion term. The values are for supercells with no spin polarisation, and a state with opposite moments on two parts of the defect can be lower. A charged cell has a uniform background, and no correction, which would nearly cancel in a barrier.", "check_against_measurements": "Only the two functionals were set against measurements of anything like this defect. The search can miss a lower form or path, which no later method would mend, and a measured barrier can include trapping or be along a harder direction.", "methods": [{"method": "r²SCAN", "program": "dft", "how": "Plane-wave PAW DFT, on the host's r²SCAN lattice, with the supercell fixed and all atoms free. Forms were relaxed from many starts and joined by climbing-image elastic bands, in r²SCAN at 420 eV, in 64 sites with 2×2×2 k-points. The search then went on from its low forms and hops in 216 sites with one mean-value k-point. In all it took 48 relaxations and 32 bands in r²SCAN. r²SCAN's barrier is from single points on the deciding structures, at 520 eV with 2×2×2 k-points. Those runs were made earlier, and aren't among the times below.", "known_error": "It missed 10 loosely measured barriers of interstitials, most in nitrides, by 0.43 eV on average (at worst 1.15 too low).", "barrier_eV": 0.76}, {"method": "HSE06", "program": "dft", "how": "r²SCAN's value, plus the change from r²SCAN to HSE06 in self-consistent single points, in 64 sites at 520 eV with 2×2×2 k-points.", "known_error": "With its own structures it did about as well as r²SCAN on those.", "barrier_eV": 0.73}, {"method": "RPA+ on r²SCAN's orbitals", "program": "dft", "how": "r²SCAN's value, plus the change from r²SCAN to exact exchange with random-phase correlation and a local short-range correction, evaluated once on r²SCAN's orbitals. That is for the whole cell of 64 sites at 500 eV, without the cores' correlation, at the one k-point (½, ½, 0).", "known_error": "It wasn't checked on this sort of defect, and was no nearer than r²SCAN to other guests' measured barriers. Another k-point moved its change by up to 0.24 eV in a test with a small gap, and by 0.03 or less in four others.", "barrier_eV": 0.73, "each_run_with_its_scf": ["11.8 minutes on 32 vCPUs, with 18 GiB", "11.6 minutes on 32 vCPUs, with 18 GiB"]}, {"method": "RPA+ on HSE06's orbitals", "program": "dft", "how": "HSE06's value, plus the change from HSE06 to exact exchange with random-phase correlation and a local short-range correction, evaluated once on HSE06's orbitals. That is for the whole cell of 64 sites at 500 eV, without the cores' correlation, at the one k-point (½, ½, 0).", "known_error": "It wasn't checked on this sort of defect, and was no nearer than r²SCAN to other guests' measured barriers. Other k-points moved its change by up to 0.05 eV in five hops in Si and Ge.", "barrier_eV": 0.73, "each_run_with_its_scf": ["14.8 minutes on 32 vCPUs, with 21 GiB", "13.7 minutes on 32 vCPUs, with 21 GiB"]}, {"method": "CCSD(T) embedded in RPA+", "program": "dft", "how": "The value in RPA+ on HSE06's orbitals, plus the change when coupled cluster with singles, doubles and perturbative triples replaces it for 36 electrons on and around 1 H, 2 B and 2 As, in the same cell and at the same k-point. It keeps about 8 to 11 virtual natural orbitals for each occupied one, with an MP2 correction for more. The rest of the crystal stays in RPA+.", "known_error": "It wasn't checked on this sort of defect, and was no nearer than r²SCAN to other guests' measured barriers. A larger region or more virtual orbitals moved it by up to 0.03 eV in five simple closed-shell hops.", "doubts": ["Some of these results are doubtful; see the notes after them."], "barrier_eV": 0.72, "each_run_with_its_scf_and_rpa": ["27.1 minutes on 32 vCPUs, with 22 GiB", "26.8 minutes on 32 vCPUs, with 22 GiB"], "notes_on_the_results": {"doubts": ["The region's orbitals weren't clearly set apart from the rest in both structures, so the two regions may not be alike.", "The program warned of embedding_orbital_count_uncertain, as given below."]}}], "warnings_in_those_runs": {"correlation_precision": "With these settings, the correlated method runs partly below double precision.", "embedding_orbital_count_uncertain": "The ccsd_t region doesn't have a well-defined number of occupied orbitals, so its energy can jump between runs."}, "structures": {"about": "r²SCAN's places in the smaller cell, in Å, of the atoms near the change, at the minimum and then at the saddle, where like atoms are paired by nearness. The saddle needn't lie beside the minimum, so the arrows needn't show a single hop, and an atom's periodic image may be nearer to the guest than the place that is shown. A star marks CCSD(T)'s region.", "unit_cell_ang": [[4.784, 0.0, 0.0], [0.0, 4.784, 0.0], [0.0, 0.0, 4.784]], "supercell_ang": [[0.0, 0.0, 9.568], [9.568, 0.0, 0.0], [0.0, 9.568, 0.0]], "atoms": ["H* 0.00 0.00 0.00 → 0.57 0.82 -0.38", "B* 0.55 -0.56 0.99 → 0.39 -0.38 0.82", "As* -1.06 1.04 -0.59 → -1.02 0.82 -0.38", "B* 0.36 2.07 -1.63 → 0.39 2.03 -1.59", "As* 1.63 -1.64 -0.37 → 1.57 -1.59 -0.40", "As 1.55 0.82 -2.78 → 1.57 0.81 -2.79", "As 1.55 3.22 -0.38 → 1.57 3.23 -0.37", "As 1.59 0.83 2.04 → 1.57 0.84 2.03", "B -2.09 -0.37 -1.63 → -2.07 -0.42 -1.63", "As -0.84 -1.61 2.04 → -0.85 -1.57 2.01", "B 2.75 -0.37 -1.57 → 2.76 -0.38 -1.59", "B 2.75 2.01 0.80 → 2.76 2.02 0.82", "B -2.07 2.05 0.84 → -2.07 2.07 0.86", "B 0.36 -2.77 -1.57 → 0.36 -2.77 -1.58", "As -0.83 -1.56 -2.78 → -0.83 -1.58 -2.79"]}, "run_times": ["r²SCAN single point, in the DFT code, 2 runs (65 atoms): 14 to 18 s each on 16 vCPUs (AMD EPYC).", "HSE06 single point, in the DFT code, 2 runs (65 atoms): 76 to 81 s each on 16 vCPUs (AMD EPYC).", "RPA+ single point on r²SCAN's orbitals, in the DFT code, 2 runs (65 atoms): 698 to 713 s each on 32 vCPUs (AMD EPYC).", "RPA+ single point on HSE06's orbitals, in the DFT code, 2 runs (65 atoms): 825 to 889 s each on 32 vCPUs (AMD EPYC).", "CCSD(T) within RPA+ single point on HSE06's orbitals, in the DFT code, 2 runs (65 atoms): 1,607 to 1,629 s each on 32 vCPUs (AMD EPYC)."]}